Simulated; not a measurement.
{"formula": "C37H18Cl12O6P2", "space_group": "R3", "property": "orbital make-up of the electronic states", "method": {"name": "r²SCAN+rVV10, with Löwdin's projections of the states", "program": "our DFT code", "known_error": "In our tests on 61 crystals, our DFT code and VASP agreed within 0.05 eV on a centre and 1 point on a share nine times in ten, but another choice of orbitals often changes a share by 10 to 60% of itself, and typically moves a centre by 0.1 eV, or by 0.3 for an early metal's d and 0.7 for a metal's p."}, "notes": ["Our DFT code projects the states on free atoms' orbitals, made orthogonal by Löwdin's method, and our own script averages over energy, so counts and shares are approximate.", "A shell's centre is the mean energy of the middle 80% of its filled states, over all its element's atoms, and its marks are the means around their 10% and 90% points. Its count includes its share of the bonds, so a formally empty shell has one too.", "Energies are from the valence-band top, and states are counted down to −12 eV. A shell may have gaps between its marks, so its centre is a mean and needn't be a level. Weight in a distant band can pull a mark far out, and the centre too.", "The shares of the highest filled and the lowest empty state are means over any states that are degenerate with them. Those within 0.3 eV can differ, since a flatter band nearby can outweigh that state.", "The rest of the states lies in shells that aren't named, such as most elements' outer s, or in no orbital, as between the atoms.", "The remaining notes are on the crystal's structure and ground state.", "In a crystal of molecules, the gap in r²SCAN+rVV10 was typically 35 to 45% narrower than by G₀W₀ in our tests."], "caution": "Some of these results are doubtful; see the notes after them.", "values": {"filled_shells": {"C 2p": {"electrons_per_atom": 2.7, "centre_eV": -5.35, "lower_mark_eV": -10.0, "upper_mark_eV": -1.2}, "H 1s": {"electrons_per_atom": 0.7, "centre_eV": -6.03, "lower_mark_eV": -10.1, "upper_mark_eV": -3.3}, "P 3p": {"electrons_per_atom": 1.7, "centre_eV": -6.94, "lower_mark_eV": -11.0, "upper_mark_eV": -3.3}, "O 2p": {"electrons_per_atom": 4.6, "centre_eV": -5.2, "lower_mark_eV": -9.8, "upper_mark_eV": -2.0}, "Cl 3p": {"electrons_per_atom": 5.0, "centre_eV": -3.67, "lower_mark_eV": -7.0, "upper_mark_eV": -1.7}}, "shares_within_0.3_eV_of_the_valence_band_top_percent": {"C 2p": 55, "O 2p": 26, "Cl 3p": 17, "the rest": 2}, "shares_within_0.3_eV_of_the_conduction_band_bottom_percent": {"C 2p": 80, "P 3p": 4, "Cl 3p": 3, "the rest": 12}, "shares_of_the_highest_filled_state_percent": {"C 2p": 52, "O 2p": 30, "Cl 3p": 16, "the rest": 2}, "shares_of_the_lowest_empty_state_percent": {"C 2p": 80, "P 3p": 5, "Cl 3p": 3, "H 1s": 1, "the rest": 12}}, "structure": {"cell": {"a": 17.47, "c": 11.313}, "sites": [["C", "3a", 0, 0, 0], ["C", "9b", 0.0001, 0.1198, 0.6823], ["C", "9b", 0.1094, 0.0339, 0.7891], ["C", "9b", 0.1225, 0.7716, 0.0684], ["C", "9b", 0.1347, 0.3892, 0.3767], ["C", "9b", 0.1491, 0.7168, 0.1244], ["C", "9b", 0.1524, 0.4629, 0.3095], ["C", "9b", 0.1586, 0.1156, 0.4084], ["C", "9b", 0.1623, 0.0726, 0.3067], ["C", "9b", 0.1656, 0.8181, 0.9663], ["C", "9b", 0.1789, 0.3996, 0.483], ["C", "9b", 0.1835, 0.0911, 0.856], ["C", "9b", 0.1881, 0.4247, 0.9189], ["H", "9b", 0.0038, 0.2152, 0.5599], ["H", "9b", 0.032, 0.9643, 0.033], ["H", "9b", 0.045, 0.1077, 0.6307], ["H", "9b", 0.0864, 0.3236, 0.3461], ["H", "9b", 0.1767, 0.1179, 0.9391], ["H", "9b", 0.1651, 0.3425, 0.5359], ["P", "3a", 0, 0, 0.3597], ["P", "3a", 0, 0, 0.8415], ["O", "9b", 0.0063, 0.9239, 0.4499], ["O", "9b", 0.083, 0.0085, 0.2701], ["Cl", "9b", 0.0058, 0.7724, 0.5855], ["Cl", "9b", 0.0365, 0.7806, 0.1267], ["Cl", "9b", 0.0837, 0.5355, 0.5607], ["Cl", "9b", 0.1309, 0.4238, 0.7949]], "relaxed_in": "r²SCAN+rVV10", "starting_structure": "a measured one from the Crystallography Open Database"}, "ground_state": {"method": "r²SCAN+rVV10", "program": "our DFT code", "energy_above_hull_meV_per_atom": 278, "magnetic_order": "none"}, "notes_on_the_results": {"notes": ["What a shell has below the lowest energy that is counted, as in the 2s bands of N, O and F, is left out, so its count can be short. That limit may run through a band here, so the marks and centres of H 1s and P 3p may depend on it."]}, "run_times": {"this_property": ["Our DFT code, r²SCAN+rVV10 single point with density of states (75 atoms, 3×3×3 k-mesh, 6×6×6 k-mesh for the density of states): 5.8 min on 16 vCPUs (Intel Xeon)."]}}